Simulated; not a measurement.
{"formula": "NaTl2WF6", "space_group": "C2/m", "property": "refractive index and optical absorption", "method": {"name": "r²SCAN+U by independent particles, moved to HSE06's gap, without excitons, local fields, phonons or spin–orbit coupling", "program": "dft", "known_error": "We have no test on magnets, and in our tests on 54 other crystals with direct gaps over 1.2 eV, it missed the refractive index measured below the gap by 3% on average."}, "notes": ["In a magnet one shift for all transitions is crude, and those within an ion's own shell, which colour many such crystals, are missing. With Tl, spin–orbit coupling could lower the edge by anything from almost nothing to about 1.2 eV, and no value from this spectrum is corrected for that. If p, d or f levels of Tl and W form a band edge, spin–orbit coupling mixes them, which can brighten a weak or forbidden transition, though not one that parity forbids, and can shrink the spread between polarisations.", "Spin–orbit coupling, which is left out, may change the gap and this spectrum.", "The onsets share the error of HSE06's gap. In our one test on a magnet of a 4d or 5d metal HSE06's gap was about 2 eV wider than the measured one, and in 44 magnetic insulators of 3d metals it missed by 0.7 eV on average.", "Coordinates of k are in the reciprocal axes of the conventional cell.", "The remaining notes are on the crystal's structure and ground state.", "The gap in r²SCAN+U may be too narrow, but a U on Mo or W can also open a gap in a crystal that is really a metal.", "The magnetic orders were compared without spin–orbit coupling, which is strong on W, and can change which is lowest.", "r²SCAN+U can choose the wrong magnetic order, or give one to a crystal that really has none."], "caution": "Some of these results are doubtful; see the notes after them.", "structure": {"cell": {"a": 10.566, "b": 6.09, "c": 6.115, "beta": 125.29}, "sites": [["Na", "2a", 0, 0, 0], ["Tl", "4i", 0.251, 0, 0.7516], ["W", "2d", 0, 0.5, 0.5], ["F", "4i", 0.2597, 0, 0.2765], ["F", "8j", 0.0093, 0.261, 0.7508]], "relaxed_in": "r²SCAN+U (U = 3 eV on W)", "starting_structure": "a calculated one from the Alexandria database"}, "values": {"refractive_index_at_long_wavelengths": 1.82, "electronic_permittivity": 3.3, "refractive_index_at_589_nm": 1.87, "birefringence_at_long_wavelengths": 0.001, "birefringence_at_589_nm": 0.002, "abbe_number": null, "onset_of_direct_absorption_at_1_per_μm_eV": 4.55, "onset_above_band_gap_eV": 2.65, "onset_of_direct_absorption_at_10_per_μm_eV": 4.79, "direct_absorption_at_589_nm_per_μm": 0.032, "efficiency_of_an_ideal_solar_cell_0.5_μm_thick_by_direct_absorption_percent": 4.3}, "ground_state": {"method": "r²SCAN+U", "program": "dft", "energy_above_hull_meV_per_atom": 0, "magnetic_order": "ferromagnetic", "kind_of_order_is_decided_in_this_method": false}, "notes_on_the_results": {"notes": ["Every transition is moved down by 0.31 eV, which makes the least direct gap 1.90 eV, as in HSE06. That is also its band gap.", "The transition across r²SCAN+U's least direct gap, at the zone-boundary point k = (1, 0, 0), is forbidden or nearly so: its Kane energy 2|p|²/m is under 0.01 eV. The first transition at that point whose mean Kane energy is 1 eV or more lies 2.64 eV higher.", "Direct absorption that is under 1 per μm, but can still matter in a thick piece, begins at the least direct gap of 1.90 eV.", "Some polarisation reaches 1 per μm at 4.14 eV, but from 4.23 to 4.54 eV none does, and only at 4.56 eV do they all. The first polarisation lies along b and the last along c, 90° apart. In between, the strongest absorption falls back to 0.50 per μm, at 4.50 eV.", "Up to 9 eV, the mean ε₂, smoothed by 0.1 eV, has a peak of 5.1 at 8.1 eV.", "Light of 589 nm lies above the direct gap, so the index there is the real part of a complex one, which we haven't tested and which can change fast with the wavelength. The mean index rises by 0.0348 from 656 to 486 nm, for an Abbe number of 25.0, which doesn't count, since the crystal absorbs at or near those wavelengths.", "Sunlight (AM1.5G) offers 17.1 mA/cm² above the band gap of 1.90 eV, of which a film 500 nm thick on a mirror, with no reflection at its front, absorbs 3.0. With only the radiative loss of a perfect absorber with that gap, a film's efficiency would be 4.3%.", "A weaker band lies below the main absorption, and the onset at 1 per μm may be either's.", "The remaining notes are on the crystal's structure and ground state.", "The crystal's relaxation began in space group P2_1/c with 20 atoms in the primitive cell, and ended within 0.03 Å of the higher symmetry of space group C2/m.", "The lowest calculated mixture of competing phases rests on the fitted energy of W, with which that metal's compounds are usually off by 0.1 eV for each of its atoms, and seldom by over 0.3. Alloys and other metal-rich compounds of W are left out in r²SCAN+U, and one of them might lower the mixture.", "The magnetic order is undecided, since the lowest states are too close to rank with confidence."]}, "run_times": {"this_property": ["HSE06 single point with band energies (10 atoms, 48 k-points, bands at 4 k-points, spin-polarised): 20 s on 16 vCPUs (Intel Xeon).", "PBEsol+U single point (10 atoms, 16 k-points, spin-polarised): 5 s on 4 vCPUs (Intel Xeon).", "HSE06 single point (10 atoms, 48 k-points, spin-polarised): 23 s on 16 vCPUs (Intel Xeon).", "r²SCAN+U single point with independent-particle optics (10 atoms, 6×6×6 k-mesh, 86 bands, k·p interpolation between the k-points, spin-polarised): 77 s on 16 vCPUs (Intel Xeon).", "r²SCAN+U single point with independent-particle optics (10 atoms, 6×6×6 k-mesh, 1 k-point for the optics, 21 empty bands, spin-polarised): 27 s on 16 vCPUs (Intel Xeon).", "Together these used 40 vCPU-minutes."]}}